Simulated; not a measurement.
{"material": "amorphous SiO₂/largely crystalline HfO₂ with an oxide layer of 75% Ba and 25% Sr", "family": "dipole layers between amorphous silica and largely crystalline hafnia", "design": {"dopant": "Sr", "codopant": "Ba", "share": 75}, "added_cations_1e14_per_cm2": {"Ba": 5.44, "Sr": 1.81}, "method": "Learned potentials made this structure. NEP89 quenched the two films, and PET-MAD relaxed them, and then, with every mass set to 25 u, melted the middle of the stack at 5000 K, held it at 3200 K for 4.5 ps, cooled it to 1400 K in 9 ps and then to 100 K, and relaxed it. r²SCAN at 500 eV (PAW, Γ point, dipole correction) then relaxed it for up to 12 steps, towards 0.12 eV/Å. Atoms tagged 0 stayed where the potentials put them, and those tagged 2 moved as one body. The undoped stacks' and crystalline oxides' values were calculated beforehand in the DFT code, with the same PAW files. A threshold shift is the vacuum step of a blank, which is the same stack with a layer of HfO₂, less this stack's.", "check_against_measurements": "This method missed its check: for six elements, differences between mean shifts were 0.32 V off, where 0.25 was allowed and predicting no change gives 0.44. That supports a large change's direction, and not its size. The other quantities are unchecked. No measured shift was compared for Ba. Measured with Sr alone, in other stacks: the most negative of five caps of unknown dose (Kirsch et al., Applied Physics Letters, 2008), whose shifts were 0.25 to 0.6 V in size (Sivasubramani et al., VLSI Symposium 2007).", "limits": "There is no silicon channel, gate metal or fixed charge, and the layer was put at the interface by hand. The potentials have no explicit long-range electrostatics. PET-MAD's energies favour large dipoles more than r²SCAN's do, so it probably exaggerates differences between layers. The slab's free faces can set its gap. The melt's height is fixed by an assumed volume for each oxide, which the added thickness mostly repeats.", "note": "This is one small glass. Its step scatters from glass to glass by 0.6 to 1.2 V, depending on the layer, so only the mean of many is a prediction. A state's shares are as the DFT code divides it among the atoms, and another division would give other shares.", "zero_of_the_shifts": "The blank only adds HfO₂ to HfO₂, which should shift nothing, yet its vacuum step lies 0.26 ± 0.05 V from that of the stack with no layer, for an unknown cause. So the zero of these shifts is unsure by about that much, and those from the blank were mostly more negative than the measured ones.", "threshold_shift_of_all_cells_V": {"mean": -1.369, "standard_error": 0.078, "cells": 128, "mean_from_the_stack_with_no_layer": -1.104}, "r2SCAN": {"vacuum_step_hafnia_less_silica_eV": -0.113, "slab_gap_eV": 3.796, "highest_filled_state_shares": {"Si": 0.0, "O": 0.91, "Hf": 0.03, "Ba": 0.04, "Sr": 0.02}, "lowest_empty_state_shares": {"Si": 0.08, "O": 0.61, "Hf": 0.03, "Ba": 0.22, "Sr": 0.06}, "threshold_shift_V": -1.128, "largest_force_left_eV_per_angstrom": 0.099, "dopants": {"Ba": {"effective_coordination_number": 4.65, "oxygen_bond_angstrom": 2.647, "share_of_its_oxygens_on_Si": 0.69, "share_of_its_oxygens_on_Hf": 0.41}, "Sr": {"effective_coordination_number": 4.85, "oxygen_bond_angstrom": 2.481, "share_of_its_oxygens_on_Si": 0.7, "share_of_its_oxygens_on_Hf": 0.3}}, "Si_O_Si_bridges": 42, "oxygens_on_one_Si": 13, "O_O_bonds": 0}, "structure_from_the_learned_potentials": {"cell_angstrom": [10.5, 10.5, 30.0], "elements": "Si Si O O O O Si Si O Si Si Si O O Si O O O O O Si Si Si O Si Si O O Si Si O Si O O O O O Si Si O O O O O O O O O O O Si O Si O O O Si O O O Si O O O O O O O O Si Si O O O O O Hf Hf Hf O O O Hf O O O O O Hf O Hf O Hf O O O O Hf O O Hf O Hf Hf Hf O O Hf Hf O Hf O O O O O Hf O O O O O Hf Hf Hf O Hf O Hf O O O O O O Hf O O O O O Hf O Hf O Ba O Ba Ba Sr Ba O Ba O O Sr Ba O O O", "tags": "1110111010001000001010101001111100010000111001100100101001011110011001011121111112121222212121211222122211121122221211122121211222111122222211211111111111111111", "positions_angstrom": [[7.644, 9.734, 15.622], [8.01, 1.127, 9.382], [2.076, 5.628, 9.675], [2.651, 1.291, 7.441], [5.778, 7.618, 12.22], [7.464, 9.702, 12.011], [7.264, 2.262, 15.461], [8.625, 1.405, 6.332], [8.308, 7.219, 12.776], [2.862, 2.906, 7.372], [1.826, 6.92, 8.724], [10.411, 3.842, 6.282], [7.628, 2.824, 16.947], [6.499, 3.457, 7.605], [7.624, 4.631, 7.649], [4.256, 3.054, 6.45], [7.015, 5.874, 6.825], [8.949, 10.359, 5.909], [3.317, 6.796, 12.699], [7.37, 8.236, 5.783], [8.726, 0.284, 12.069], [3.783, 0.12, 7.479], [3.608, 4.838, 10.069], [3.461, 9.398, 6.448], [7.333, 8.074, 11.878], [7.291, 8.768, 8.99], [8.755, 1.414, 7.975], [7.912, 3.388, 14.354], [8.346, 3.116, 12.756], [6.844, 3.985, 10.239], [7.799, 1.562, 12.58], [4.289, 7.401, 11.538], [2.096, 7.242, 5.578], [6.136, 8.044, 8.1], [7.091, 1.838, 5.846], [1.848, 5.339, 14.098], [9.135, 4.276, 7.195], [0.604, 6.722, 6.066], [6.324, 7.329, 6.636], [3.176, 3.6, 8.83], [0.979, 3.739, 16.003], [9.947, 10.256, 12.886], [7.193, 2.404, 9.916], [7.843, 4.937, 9.213], [9.776, 2.42, 5.7], [7.544, 7.871, 10.286], [1.686, 8.314, 9.608], [1.421, 3.504, 6.865], [3.222, 7.095, 7.901], [5.248, 4.185, 10.157], [3.409, 7.758, 6.423], [8.639, 8.682, 8.03], [3.153, 5.18, 13.087], [4.869, 7.239, 5.914], [3.748, 8.901, 11.252], [10.0, 7.893, 5.801], [8.78, 8.806, 6.382], [1.989, 0.28, 10.779], [7.026, 10.352, 9.237], [4.325, 6.381, 10.322], [1.341, 5.261, 15.721], [0.175, 6.479, 15.804], [7.343, 4.107, 11.834], [5.224, 0.85, 7.254], [3.758, 9.966, 8.94], [9.856, 3.249, 12.388], [2.993, 4.363, 11.621], [0.204, 5.249, 5.445], [0.657, 6.54, 7.683], [2.702, 9.548, 10.116], [5.748, 2.313, 6.733], [9.129, 0.733, 10.511], [3.648, 5.978, 20.422], [6.218, 2.44, 20.872], [7.878, 2.487, 24.55], [8.889, 9.446, 20.618], [10.386, 8.12, 17.001], [4.902, 4.272, 20.411], [4.834, 7.691, 20.385], [5.734, 2.021, 15.097], [1.3, 9.471, 17.085], [2.628, 5.992, 24.543], [10.001, 7.698, 20.361], [10.32, 2.49, 24.492], [3.648, 9.459, 20.584], [7.88, 5.986, 24.545], [2.622, 9.491, 24.547], [10.274, 7.742, 22.536], [9.025, 7.739, 24.122], [0.823, 7.471, 18.778], [6.438, 9.487, 23.022], [0.868, 2.485, 20.952], [9.026, 0.736, 24.124], [0.985, 6.036, 20.881], [7.551, 4.234, 22.733], [7.008, 9.544, 17.083], [6.043, 0.698, 18.917], [3.772, 0.738, 24.122], [5.024, 0.737, 22.538], [7.553, 0.734, 22.736], [2.204, 2.518, 19.419], [5.025, 7.736, 22.536], [3.772, 7.74, 24.119], [3.774, 4.239, 24.124], [9.962, 0.76, 20.339], [8.954, 8.146, 18.438], [2.449, 5.82, 16.817], [1.188, 5.992, 23.016], [7.387, 9.491, 19.12], [6.077, 5.953, 20.92], [6.438, 5.986, 23.021], [7.552, 7.738, 22.734], [5.024, 4.237, 22.539], [10.276, 0.738, 22.537], [0.914, 9.511, 20.67], [10.321, 5.991, 24.49], [2.256, 5.92, 18.968], [8.621, 0.684, 18.767], [3.656, 2.48, 20.787], [2.302, 7.742, 22.728], [2.303, 0.741, 22.731], [6.177, 9.506, 20.881], [6.437, 2.484, 23.022], [7.248, 2.307, 19.01], [1.186, 9.491, 23.017], [8.907, 2.772, 20.118], [4.732, 0.694, 20.458], [10.316, 9.491, 24.492], [1.189, 2.49, 23.019], [2.627, 2.491, 24.548], [8.981, 5.961, 20.205], [0.881, 4.23, 18.947], [8.093, 0.833, 15.335], [5.933, 6.067, 16.129], [5.063, 9.487, 24.49], [9.025, 4.235, 24.12], [5.069, 2.487, 24.496], [5.071, 5.991, 24.496], [7.874, 9.487, 24.555], [2.303, 4.24, 22.733], [3.285, 0.799, 18.847], [10.128, 4.368, 20.495], [10.275, 4.236, 22.534], [2.196, 9.547, 19.061], [3.366, 7.838, 18.68], [5.338, 0.466, 13.072], [9.13, 8.984, 15.632], [4.467, 3.971, 16.402], [0.977, 2.538, 10.622], [6.58, 5.709, 13.902], [0.179, 7.881, 13.251], [4.42, 4.615, 13.838], [7.594, 5.827, 17.929], [0.803, 0.996, 18.866], [6.084, 3.974, 18.797], [4.98, 8.106, 16.693], [10.451, 1.498, 16.418], [6.458, 9.284, 14.63], [3.399, 4.085, 18.816], [6.116, 7.849, 18.865]]}, "structure_after_r2SCAN": {"cell_angstrom": [10.5, 10.5, 30.0], "elements": "Si Si O O O O Si Si O Si Si Si O O Si O O O O O Si Si Si O Si Si O O Si Si O Si O O O O O Si Si O O O O O O O O O O O Si O Si O O O Si O O O Si O O O O O O O O Si Si O O O O O Hf Hf Hf O O O Hf O O O O O Hf O Hf O Hf O O O O Hf O O Hf O Hf Hf Hf O O Hf Hf O Hf O O O O O Hf O O O O O Hf Hf Hf O Hf O Hf O O O O O O Hf O O O O O Hf O Hf O Ba O Ba Ba Sr Ba O Ba O O Sr Ba O O O", "tags": "1110111010001000001010101001111100010000111001100100101001011110011001011121111112121222212121211222122211121122221211122121211222111122222211211111111111111111", "positions_angstrom": [[7.75, 9.571, 15.462], [8.033, 1.111, 9.382], [2.092, 5.634, 9.667], [2.651, 1.291, 7.441], [5.817, 7.593, 12.168], [7.565, 9.642, 11.97], [7.344, 2.109, 15.352], [8.625, 1.405, 6.332], [8.358, 7.125, 12.696], [2.862, 2.906, 7.372], [1.826, 6.92, 8.724], [10.411, 3.842, 6.282], [7.771, 2.64, 16.823], [6.499, 3.457, 7.605], [7.624, 4.631, 7.649], [4.256, 3.054, 6.45], [7.015, 5.874, 6.825], [8.949, 10.359, 5.909], [3.376, 6.743, 12.664], [7.37, 8.236, 5.783], [8.814, 0.229, 12.016], [3.783, 0.12, 7.479], [3.626, 4.818, 10.046], [3.461, 9.398, 6.448], [7.383, 8.022, 11.848], [7.291, 8.768, 8.99], [8.755, 1.414, 7.975], [7.937, 3.293, 14.284], [8.379, 3.063, 12.697], [6.856, 3.962, 10.226], [7.875, 1.502, 12.501], [4.334, 7.355, 11.501], [2.096, 7.242, 5.578], [6.136, 8.044, 8.1], [7.091, 1.838, 5.846], [1.882, 5.241, 13.996], [9.135, 4.276, 7.195], [0.604, 6.722, 6.066], [6.324, 7.329, 6.636], [3.176, 3.6, 8.83], [1.038, 3.557, 15.838], [10.056, 10.203, 12.796], [7.224, 2.391, 9.897], [7.843, 4.937, 9.213], [9.776, 2.42, 5.7], [7.559, 7.838, 10.25], [1.68, 8.319, 9.589], [1.421, 3.504, 6.865], [3.222, 7.095, 7.901], [5.261, 4.135, 10.13], [3.409, 7.758, 6.423], [8.639, 8.682, 8.03], [3.204, 5.122, 13.03], [4.869, 7.239, 5.914], [3.775, 8.844, 11.213], [10.0, 7.893, 5.801], [8.78, 8.806, 6.382], [2.027, 0.249, 10.8], [7.026, 10.352, 9.237], [4.371, 6.34, 10.278], [1.369, 5.094, 15.608], [0.179, 6.279, 15.702], [7.367, 4.067, 11.806], [5.224, 0.85, 7.254], [3.758, 9.966, 8.94], [9.885, 3.256, 12.344], [3.016, 4.325, 11.567], [0.204, 5.249, 5.445], [0.657, 6.54, 7.683], [2.718, 9.521, 10.119], [5.748, 2.313, 6.733], [9.186, 0.69, 10.454], [3.744, 5.826, 20.266], [6.31, 2.273, 20.697], [7.971, 2.321, 24.371], [8.973, 9.282, 20.469], [10.481, 7.956, 16.86], [4.997, 4.119, 20.238], [4.928, 7.533, 20.21], [5.805, 1.867, 15.024], [1.395, 9.302, 16.891], [2.721, 5.826, 24.365], [10.09, 7.545, 20.202], [10.412, 2.324, 24.314], [3.727, 9.309, 20.407], [7.973, 5.82, 24.366], [2.714, 9.325, 24.369], [10.366, 7.577, 22.357], [9.117, 7.573, 23.944], [0.925, 7.336, 18.618], [6.53, 9.321, 22.844], [0.967, 2.318, 20.772], [9.118, 0.57, 23.946], [1.087, 5.867, 20.695], [7.643, 4.068, 22.554], [7.122, 9.403, 16.921], [6.148, 0.532, 18.746], [3.864, 0.572, 23.944], [5.116, 0.571, 22.359], [7.646, 0.569, 22.558], [2.31, 2.35, 19.252], [5.117, 7.57, 22.357], [3.864, 7.574, 23.941], [3.867, 4.073, 23.946], [10.062, 0.589, 20.184], [9.056, 7.997, 18.278], [2.482, 5.652, 16.682], [1.281, 5.826, 22.838], [7.485, 9.331, 18.963], [6.178, 5.788, 20.725], [6.531, 5.82, 22.843], [7.644, 7.572, 22.556], [5.116, 4.072, 22.361], [10.368, 0.572, 22.358], [1.003, 9.335, 20.506], [10.413, 5.825, 24.311], [2.337, 5.763, 18.836], [8.73, 0.521, 18.611], [3.748, 2.312, 20.615], [2.394, 7.577, 22.55], [2.396, 0.576, 22.553], [6.26, 9.346, 20.706], [6.53, 2.318, 22.844], [7.345, 2.142, 18.866], [1.278, 9.326, 22.839], [9.01, 2.61, 19.957], [4.829, 0.533, 20.28], [10.408, 9.326, 24.314], [1.281, 2.325, 22.841], [2.719, 2.325, 24.37], [9.093, 5.798, 20.027], [0.974, 4.057, 18.771], [8.159, 0.676, 15.151], [6.0, 5.937, 16.029], [5.155, 9.321, 24.312], [9.118, 4.07, 23.942], [5.161, 2.321, 24.318], [5.163, 5.825, 24.317], [7.966, 9.322, 24.377], [2.395, 4.074, 22.554], [3.399, 0.641, 18.654], [10.226, 4.199, 20.321], [10.367, 4.071, 22.356], [2.29, 9.39, 18.898], [3.466, 7.675, 18.513], [5.424, 0.334, 13.024], [9.234, 8.826, 15.461], [4.548, 3.851, 16.291], [1.026, 2.502, 10.662], [6.649, 5.648, 13.829], [0.215, 7.768, 13.214], [4.484, 4.553, 13.748], [7.703, 5.662, 17.798], [0.92, 0.796, 18.724], [6.171, 3.798, 18.618], [5.079, 7.994, 16.552], [10.476, 1.341, 16.351], [6.568, 9.089, 14.478], [3.49, 3.94, 18.67], [6.22, 7.694, 18.693]]}, "run_times": ["melt and quench of 2 cells with the learned potential PET-MAD, 64 runs (160 atoms): 3,698 to 8,943 s each on 4 vCPUs (AMD EPYC, Intel Xeon).", "r²SCAN relaxation, 128 runs (160 atoms): 133 to 767 s each on 16 vCPUs (AMD EPYC, Intel Xeon).", "HSE06 single point, 4 runs (160 atoms): 456 to 1,087 s each on 16 vCPUs (AMD EPYC, Intel Xeon)."]}